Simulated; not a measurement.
{"formula": "Sr2CoO4", "space_group": "Cmce", "property": "orbital make-up of the electronic states", "method": {"name": "r²SCAN+U (U = 2.3 eV on Co), with Löwdin's projections of the states", "program": "our DFT code", "known_error": "In our tests on eleven compounds of Cr to Ni, VASP's U, which acts on other orbitals than our DFT code's, gave the d states 1 to 9 points more of the valence edge, in one made the lowest empty state another band's, and moved the d states' centre up by up to 0.4 eV and the anion's p down by up to 0.6 in the five where those were compared, while another choice of orbitals often changes a share by 10 to 60% of itself."}, "notes": ["Our DFT code projects the states on free atoms' orbitals, made orthogonal by Löwdin's method, and our own script averages over energy, so counts and shares are approximate.", "A shell's centre is the mean energy of the middle 80% of its filled states, over all its element's atoms, and its marks are the means around their 10% and 90% points. Its count includes its share of the bonds, so a formally empty shell has one too.", "What a shell has below the lowest energy that is counted, as in the 2s bands of N, O and F, is left out, so its count can be short.", "Energies are from the valence-band top, and states are counted down to −12 eV. A shell may have gaps between its marks, so its centre is a mean and needn't be a level. Weight in a distant band can pull a mark far out, and the centre too.", "The U lowers the filled states of the shell that it acts on and raises the empty ones, so these figures depend on its size.", "The shares of the highest filled and the lowest empty state are means over any states that are degenerate with them. Those within 0.3 eV can differ, since a flatter band nearby can outweigh that state.", "The rest of the states lies in shells that aren't named, such as most elements' outer s, or in no orbital, as between the atoms. Most metals' empty p shells aren't projected on, so their neighbours' counts and shares take in part of that weight.", "The empty d shell of Sr is projected on for the shares, and not for the counts.", "The d shell of Sr is wide enough to take in part of the neighbours' states, so its weight in the filled states can be too high.", "The remaining notes are on the crystal's structure and ground state.", "In our tests on oxides, the gap in r²SCAN with a U missed measured ones by 0.5 eV on average, and was about as often too wide as too narrow.", "r²SCAN+U can choose the wrong magnetic order, or give one to a crystal that really has none."], "caution": "The crystal's structure or ground state is in some doubt; see the notes after the results.", "values": {"filled_shells": {"Co 3d": {"electrons_per_atom": 6.8, "centre_eV": -4.78, "lower_mark_eV": -6.9, "upper_mark_eV": -1.6}, "O 2p": {"electrons_per_atom": 5.1, "centre_eV": -2.01, "lower_mark_eV": -4.9, "upper_mark_eV": -0.5}}, "shares_within_0.3_eV_of_the_valence_band_top_percent": {"O 2p": 85, "Co 3d": 11, "Sr 4d": 2, "the rest": 3}, "shares_within_0.3_eV_of_the_conduction_band_bottom_percent": {"Co 3d": 55, "O 2p": 40, "Sr 4d": 2, "the rest": 2}, "shares_of_the_highest_filled_state_percent": {"O 2p": 78, "Co 3d": 17, "Sr 4d": 1, "the rest": 4}, "shares_of_the_lowest_empty_state_percent": {"O 2p": 49, "Co 3d": 49, "Sr 4d": 1}, "other_spins_edge_below_the_valence_band_top_eV": 0.12, "other_spins_edge_above_the_conduction_band_bottom_eV": 0.22, "top_and_bottom_have_opposite_spins": true}, "structure": {"cell": {"a": 12.538, "b": 5.415, "c": 5.415}, "sites": [["Sr", "8d", 0.3552, 0, 0], ["Co", "4a", 0, 0, 0], ["O", "8d", 0.1585, 0, 0], ["O", "8f", 0, 0.2301, 0.2301]], "relaxed_in": "r²SCAN+U (U = 2.3 eV on Co)", "starting_structure": "a calculated one from the Materials Project"}, "ground_state": {"method": "r²SCAN+U", "program": "our DFT code", "energy_above_hull_meV_per_atom": 0, "magnetic_order": "ferromagnetic", "kind_of_order_is_decided_in_this_method": false}, "notes_on_the_results": {"notes": ["The remaining notes are on the crystal's structure and ground state.", "The crystal's relaxation began in space group C2/m with 28 atoms in the primitive cell, and ended within 0.03 Å of the higher symmetry of space group Cmce.", "The magnetic order is undecided, since the lowest states are too close to rank with confidence.", "The electrons with a U may settle in several states, and this is the lowest that a search found in this cell."]}, "run_times": {"this_property": ["Our DFT code, r²SCAN+U single point with density of states, 2 runs (28 atoms, 108 k-points, 605-point k-mesh for the density of states, spin-polarised): 1.7 to 5.5 min each on 16 vCPUs.", "Of these, the runs added for the analysis of the shells (methods run: r²SCAN+U) used 89 vCPU-minutes.", "Of these, the runs added for the analysis of the band edges (methods run: r²SCAN+U) used 27 vCPU-minutes.", "A calculation may also rest on runs that weren't added for it."]}}